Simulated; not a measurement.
{"formula": "ZrAu2", "space_group": "I4/mmm", "property": "relaxed structure and ground state", "method": {"name": "vdW-DF2", "program": "VASP 6.6.1", "in_general": "The crystal is relaxed with density functional theory in VASP, a plane-wave PAW code, using vdW-DF2, a nonlocal van der Waals functional, with spin. DFT starts from a learned potential's guess (PET-MAD or PET-OMat) where that lies near the starting structure, and from the starting structure too where the guess goes far. A few collinear magnetic orders are tried wherever a moment survives, and the relaxation keeps the starting symmetry unless such an order lowers it. All this is at 0 K, for perfectly ordered crystals, without zero-point energy, spin–orbit coupling or a Hubbard U. VASP gives the energies, forces and stresses, and our own optimiser moves the atoms and the cell, with the stress corrected for the finite cutoff."}, "caution": "Some of these results are doubtful; see the notes after them.", "structure": {"cell": {"a": 3.715, "c": 9.109}, "sites": [["Zr", "2a", 0, 0, 0], ["Au", "4e", 0, 0, 0.3345]], "relaxed_in": "vdW-DF2", "starting_structure": "a calculated one from the Materials Project", "before_relaxation": {"space_group": "I4/mmm", "cell": {"a": 3.57, "c": 8.831}, "sites": [["Zr", "2a", 0, 0, 0], ["Au", "4e", 0, 0, 0.3317]]}}, "values": {"volume_Å3_per_atom": 20.96, "density_g_per_cm3": 12.81, "formation_energy_eV_per_atom": -0.565, "band_gap_eV": 0.0, "magnetic_order": "ferromagnetic", "net_spin_moment_μB_per_formula_unit": 0.24, "largest_atomic_spin_moment_μB": 0.15}, "notes_on_the_results": {"notes": ["Relaxed ZrAu₂: space group I4/mmm, 3 atoms in the primitive cell, 20.96 Å³ per atom, 12.81 g/cm³", "Neighbours: Zr has 10 Au (8 at 3.03 and 2 at 3.05 Å) and 4 Zr at 3.72 Å. Au has 5 Au (1 at 3.02 and 4 at 3.04 Å) and 5 Zr (4 at 3.03 and 1 at 3.05 Å).", "Formation energy: −0.565 eV per atom, from hcp Zr (space group P6_3/mmc) and fcc Au (space group Fm-3m).", "Magnetism: undecided, since the lowest states are too close to rank with confidence. The results here are for one of them, which is ferromagnetic, with a net moment of 0.24 μB per formula unit (μ₀M = 0.045 T). The moments within atomic spheres, whose radii are about 0.4 of each atom's shortest bond and so grow with it, are Zr 0.15 μB. DFT often gives a metal weak moments that the real one lacks, so these may not be real.", "No state is clearly lower than this one, of those found from five collinear starts. On the structure relaxed from parallel spins, rougher runs with fewer k-points give the states these energies in meV per Zr, by the share of Zr–Zr pairs that are opposed: parallel, 0; all at 5.27 Å, +1.3; no moments, +6.8. With each relaxed and with the full k-points, the best other state lies 0.6 meV per Zr lower. That is within these runs' error, and here parallel spins are shown.", "Band gap (vdW-DF2): none, so it is a metal. The density of states at the Fermi level, averaged over about 0.1 eV, is 0.51 per eV per atom. Its spin polarisation is 20%, in favour of the majority spin."]}, "run_times": {"this_calculation": ["VASP, vdW-DF2 single point, 9 runs: from 23 s (3 atoms, 400 k-points, light settings) to 4.4 min (6 atoms, 800 k-points, spin-polarised) on 16 vCPUs, summing to 14 min.", "The learned potential PET-OMat, finite-difference Hessian to precondition DFT's relaxation, 3 runs: from 7 s to 9 s (both of those: 3 atoms) on 4 vCPUs (AMD EPYC), summing to 24 s.", "VASP, vdW-DF2 relaxation, 3 runs (spin-polarised): from 2.0 min (3 atoms, 400 k-points, 3 steps) to 9.8 min (6 atoms, 800 k-points, 4 steps) on 16 vCPUs, summing to 17 min.", "VASP, vdW-DF2 single point with band energies (3 atoms, 1,600 k-points, bands at 153 k-points, spin-polarised): 2.9 min on 16 vCPUs (AMD EPYC).", "Together these used 8.9 vCPU-hours."]}}